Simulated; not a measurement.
{"formula": "Sn3Se4", "space_group": "R-3m", "property": "one free layer's structure and bands, and the energy to peel it off the crystal", "method": {"name": "r²SCAN+rVV10", "program": "dft", "known_error": "In our tests its exfoliation energies lay within the wide scatter of measurements for three crystals and 35% under the one measurement for a fourth, and of gapless layers only graphene has been compared, whose work function it put 0.3 eV too low."}, "notes": ["The layer's values leave out spin–orbit coupling.", "The shortest contact between the crystal's layers is Se–Se.", "The layer was relaxed with about 14 Å of vacuum between its images, keeping its symmetry, and wasn't tested for distortions or unstable vibrations. Its cell is converged to about 0.3% by its stress, with any steps made between relaxations in fixed cells.", "The space group and the ground state are the bulk crystal's, as are the sizes of the errors in the later notes, though their warnings about the method hold for the layer too."], "caution": "Some of these results are doubtful; see the notes after them.", "values": {"exfoliation_energy_meV_per_Å2": 20.7, "exfoliation_energy_meV_per_atom": 42, "exfoliation_energy_from_a_better_stacking_meV_per_Å2": 21.2, "layer_band_gap_eV": 0.0, "layer_states_at_fermi_level_per_eV_per_atom": 0.41, "layer_work_function_eV": 5.24, "layer_magnetic_order": "none", "layer_thickness_between_outermost_nuclei_Å": 10.16, "layer_strain_when_freed_percent": -0.3, "layer_spacing_in_the_crystal_Å": 13.06, "shortest_contact_between_layers_Å": 3.73}, "structure": {"free_layer": {"layer_group_in_its_standard_setting": "p-3m1", "cell": {"a": 4.032, "b": 4.032, "gamma": 120.0}, "columns": ["element", "x", "y", "height_Å"], "atoms": [["Sn", 0.3333, 0.6667, -3.624], ["Sn", 0.0, 0.0, 0.0], ["Sn", 0.6667, 0.3333, 3.624], ["Se", 0.0, 0.0, -5.08], ["Se", 0.6667, 0.3333, -1.67], ["Se", 0.3333, 0.6667, 1.67], ["Se", 0.0, 0.0, 5.08]], "relaxed_in": "r²SCAN+rVV10"}, "bulk_crystal": {"cell": {"a": 4.046, "c": 39.178}, "sites": [["Sn", "3a", 0, 0, 0], ["Sn", "6c", 0, 0, 0.2409], ["Se", "6c", 0, 0, 0.1295], ["Se", "6c", 0, 0, 0.3756]], "relaxed_in": "r²SCAN+rVV10", "starting_structure": "a calculated one from the Alexandria database"}}, "ground_state": {"method": "r²SCAN+rVV10", "program": "dft", "energy_above_hull_meV_per_atom": 39, "magnetic_order": "none"}, "notes_on_the_results": {"notes": ["By an estimate from runs of rigid layers, the crystal would gain 0.6 meV/Å² by sliding its layers to another stacking."]}, "run_times": {"this_property": ["r²SCAN+rVV10 single point, 5 runs (7 atoms, 980 k-points): 14 to 22 s each on 16 vCPUs (AMD EPYC), summing to 83 s.", "r²SCAN+rVV10 single point, 2 runs (7 atoms, 196 k-points, cell with vacuum): 8 to 9 s each on 4 vCPUs (AMD EPYC).", "r²SCAN+rVV10 relaxation in a fixed cell, 3 runs (7 atoms, 196 k-points, cell with vacuum, 5 steps): 9 to 10 s each on 16 vCPUs (AMD EPYC), summing to 29 s.", "r²SCAN+rVV10 single point with band energies (7 atoms, 196 k-points, bands at 104 k-points, cell with vacuum): 11 s on 16 vCPUs (AMD EPYC).", "Together these used 34 vCPU-minutes."]}}